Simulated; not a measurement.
{"formula": "C3H6N4O", "space_group": "P2_1/c", "property": "orbital make-up of the electronic states", "method": {"name": "r²SCAN+rVV10, with Löwdin's projections of the states", "program": "our DFT code", "known_error": "In our tests on 61 crystals, our DFT code and VASP agreed within 0.05 eV on a centre and 1 point on a share nine times in ten, but another choice of orbitals often changes a share by 10 to 60% of itself, and typically moves a centre by 0.1 eV, or by 0.3 for an early metal's d and 0.7 for a metal's p."}, "notes": ["Our DFT code projects the states on free atoms' orbitals, made orthogonal by Löwdin's method, and our own script averages over energy, so counts and shares are approximate.", "A shell's centre is the mean energy of the middle 80% of its filled states, over all its element's atoms, and its marks are the means around their 10% and 90% points. Its count includes its share of the bonds, so a formally empty shell has one too.", "Energies are from the valence-band top, and states are counted down to −12 eV. A shell may have gaps between its marks, so its centre is a mean and needn't be a level. Weight in a distant band can pull a mark far out, and the centre too.", "The shares of the highest filled and the lowest empty state are means over any states that are degenerate with them. Those within 0.3 eV can differ, since a flatter band nearby can outweigh that state.", "The rest of the states lies in shells that aren't named, such as most elements' outer s, or in no orbital, as between the atoms.", "The remaining notes are on the crystal's structure and ground state.", "In a crystal of molecules, the gap in r²SCAN+rVV10 was typically 35 to 45% narrower than by G₀W₀ in our tests."], "caution": "Some of these results are doubtful; see the notes after them.", "structure": {"cell": {"a": 7.579, "b": 8.639, "c": 8.764, "beta": 121.33}, "sites": [["C", "4e", 0.0098, 0.0434, 0.2447], ["C", "4e", 0.2023, 0.5557, 0.8339], ["C", "4e", 0.3114, 0.0895, 0.8], ["H", "4e", 0.0101, 0.1207, 0.1466], ["H", "4e", 0.0029, 0.6107, 0.156], ["H", "4e", 0.1989, 0.6382, 0.737], ["H", "4e", 0.3309, 0.7034, 0.031], ["H", "4e", 0.3054, 0.0447, 0.6823], ["H", "4e", 0.3357, 0.0205, 0.3761], ["O", "4e", 0.2115, 0.6324, 0.9808], ["N", "4e", 0.1754, 0.0521, 0.8472], ["N", "4e", 0.23, 0.1235, 1.0018], ["N", "4e", 0.3955, 0.2012, 0.0464], ["N", "4e", 0.4504, 0.1824, 0.9234]], "relaxed_in": "r²SCAN+rVV10", "starting_structure": "a measured one from the Crystallography Open Database"}, "values": {"filled_shells": {"C 2p": {"electrons_per_atom": 2.8, "centre_eV": -4.95, "lower_mark_eV": -9.2, "upper_mark_eV": -1.4}, "H 1s": {"electrons_per_atom": 0.7, "centre_eV": -5.27, "lower_mark_eV": -9.7, "upper_mark_eV": -1.3}, "O 2p": {"electrons_per_atom": 4.8, "centre_eV": -2.75, "lower_mark_eV": -7.3, "upper_mark_eV": 0.0}, "N 2p": {"electrons_per_atom": 3.2, "centre_eV": -4.14, "lower_mark_eV": -10.5, "upper_mark_eV": -1.0}}, "shares_within_0.3_eV_of_the_valence_band_top_percent": {"O 2p": 72, "H 1s": 14, "C 2p": 8, "N 2p": 4, "the rest": 2}, "shares_within_0.3_eV_of_the_conduction_band_bottom_percent": {"N 2p": 85, "C 2p": 8, "H 1s": 2, "the rest": 4}, "shares_of_the_highest_filled_state_percent": {"O 2p": 69, "H 1s": 14, "C 2p": 9, "N 2p": 6, "the rest": 3}, "shares_of_the_lowest_empty_state_percent": {"N 2p": 78, "C 2p": 13, "H 1s": 4, "the rest": 4}}, "ground_state": {"method": "r²SCAN+rVV10", "program": "our DFT code", "energy_above_hull_meV_per_atom": 299, "magnetic_order": "none"}, "notes_on_the_results": {"notes": ["What a shell has below the lowest energy that is counted, as in the 2s bands of N, O and F, is left out, so its count can be short. That limit may run through a band here, so the marks and centres of N 2p may depend on it.", "The remaining notes are on the crystal's structure and ground state.", "Its volume ends 8% smaller and its cell's b ends 6% shorter than in the measured structure from which it began. The calculation leaves out thermal and zero-point expansion."]}, "run_times": {"this_property": ["Our DFT code, r²SCAN+rVV10 single point with density of states (56 atoms, 48 k-points, 448-point k-mesh for the density of states): 94 s on 16 vCPUs (Intel Xeon)."]}}